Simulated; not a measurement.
{"formula": "Co3Ga4", "space_group": "R-3m", "property": "magnetic moments under pressure", "method": {"name": "r²SCAN, from cells of slightly less and more volume with the shape and atoms relaxed, at 0 K", "program": "dft", "known_error": "In our tests of r²SCAN on three strongly magnetic metals, the net moment's fall with pressure was within 12% of the measured one in two of them, but three times too small in YFe₂, and in 29 crystals whose d ln m/d ln V was 1 or more, another meta-GGA found no magnetic order in half, and typically differed by a factor of two in the rest."}, "notes": ["The remaining notes are on the crystal's structure and ground state.", "r²SCAN puts the magnetic metals Cr, Fe and Co too low in energy beside many of their compounds, so one that has been made can seem unstable, most of all where that element is among its competing phases."], "caution": "The crystal's structure or ground state is in some doubt; see the notes after the results.", "structure": {"cell": {"a": 4.016, "c": 19.319}, "sites": [["Co", "3a", 0, 0, 0], ["Co", "6c", 0, 0, 0.2544], ["Ga", "6c", 0, 0, 0.1292], ["Ga", "6c", 0, 0, 0.3811]], "relaxed_in": "r²SCAN", "starting_structure": "a calculated one from the Alexandria database"}, "values": {"log_moment_slope_with_log_volume": 7.69, "hydrostatic_bulk_modulus_GPa": 141}, "ground_state": {"method": "r²SCAN", "program": "dft", "energy_above_hull_meV_per_atom": 34, "magnetic_order": "antiferromagnetic"}, "notes_on_the_results": {"notes": ["With 2% less and more volume (steps of 0.02 in ln V), and the shape and atoms relaxed, in the same magnetic order, the pressure changes by +2.98 and −2.67 GPa, which is a bulk modulus of 141 GPa. Each 1% of volume changes a by 0.32% and c by 0.37%.", "The integral of the spin density's size, which is 0.33 μB per atom, changes by −16.43% when squeezed and by +14.33% when stretched, so d ln m/d ln V is 7.69.", "The remaining notes are on the crystal's structure and ground state.", "DFT often gives a metal weak moments that the real one lacks, so this one's may not be real.", "In its magnetic order, a distortion shifts atoms by up to 0.01 Å, which is averaged out in the structure that is given."]}, "run_times": {"this_property": ["r²SCAN relaxation in a fixed cell, 9 runs (14 atoms, 490 k-points, spin-polarised): from 42 s (2 steps) to 70 s (4 steps) on 16 vCPUs (AMD EPYC), summing to 8.6 min."]}}